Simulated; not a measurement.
{"formula": "Y3Co2", "space_group": "Pnnm", "property": "electric field gradients and quadrupole couplings", "method": {"name": "r²SCAN", "program": "dft", "known_error": "In our tests on 74 crystals, none a known magnet or with a U, 83 quadrupole couplings lay typically 10% from the measured ones, but small ones can be far off, and in four salts with nearly degenerate d orbitals Fe's Mössbauer splittings were mostly 1.6 to 3 times too large."}, "notes": ["The gradients are for atoms at rest. Vzz is the tensor's principal value of largest size. A coupling is the size of eQVzz/h, for the isotope's tabulated quadrupole moment Q (Stone, IAEA, INDC(NDS)-0833, 2021). A site's number counts its element's sites in the structure's order.", "The remaining notes are on the crystal's structure and ground state.", "r²SCAN puts the magnetic metals Cr, Fe and Co too low in energy beside many of their compounds, so one that has been made can seem unstable, most of all where that element is among its competing phases.", "r²SCAN can give a metal moments that are too large, or that the real one lacks, and can choose the wrong order."], "caution": "Some of these results are doubtful; see the notes after them.", "values": {"sites": {"Y1": {"Vzz_1e21_V_per_m2": 3.12, "asymmetry": 0.65}, "Y2": {"Vzz_1e21_V_per_m2": -2.38, "asymmetry": 0.99}, "Y3": {"Vzz_1e21_V_per_m2": 4.72, "asymmetry": 0.85}, "Co1": {"Vzz_1e21_V_per_m2": 2.61, "asymmetry": 0.85, "isotope": "59Co", "quadrupole_coupling_size_MHz": 26.5, "highest_NQR_line_MHz": 5.25}, "Co2": {"Vzz_1e21_V_per_m2": -3.66, "asymmetry": 0.51, "isotope": "59Co", "quadrupole_coupling_size_MHz": 37.2, "highest_NQR_line_MHz": 7.75}}}, "structure": {"cell": {"a": 9.495, "b": 12.102, "c": 4.039}, "sites": [["Y", "4g", 0.0685, 0.1387, 0], ["Y", "4g", 0.1302, 0.6149, 0], ["Y", "4g", 0.3088, 0.8777, 0], ["Co", "4g", 0.3483, 0.2779, 0], ["Co", "4g", 0.3911, 0.4619, 0]], "relaxed_in": "r²SCAN", "starting_structure": "a measured one from the Crystallography Open Database"}, "ground_state": {"method": "r²SCAN", "program": "dft", "energy_above_hull_meV_per_atom": 51, "magnetic_order": "ferrimagnetic", "kind_of_order_is_decided_in_this_method": false}, "notes_on_the_results": {"notes": ["By Löwdin's projections, Co1's d orbitals hold 7.90 electrons, and dxy + dx²−y² − (dxz + dyz)/2 − dz² is +0.15, with z along the axis of Vzz; Co2's d orbitals hold 7.87 electrons, and dxy + dx²−y² − (dxz + dyz)/2 − dz² is −0.11, with z along the axis of Vzz. These counts move charge from anions to cations, so they compare only between sites with like neighbours, and to about 0.03 electron. A positive imbalance makes Vzz more positive, but uneven p orbitals, which aren't counted, often outweigh it.", "At Y1, Y2 and Y3, a coarser mesh of k-points may change the gradient by up to a quarter, or by 0.04 × 10²¹ V/m² where it is small.", "The gradients are those of the magnetic state, whose order, uneven filling of the orbitals or slight distortion can give a site a gradient or an asymmetry that the structure's symmetry forbids. Where it makes a site's atoms differ, the largest is given. Vzz runs from +1.32 to +2.61 at Co1, from −3.66 to −3.32 at Co2, from +2.68 to +3.12 at Y1 and from −2.38 to +2.18 at Y2. An NQR line leaves out the hyperfine field of that order, which would split it.", "Where the asymmetry is near 1, Vzz's sign and axis say little.", "The remaining notes are on the crystal's structure and ground state.", "The magnetic order is undecided, since the lowest states are too close to rank with confidence.", "In its magnetic order, a distortion shifts atoms by up to 0.04 Å, which is averaged out in the structure that is given."]}, "run_times": {"this_property": ["r²SCAN single point with electric field gradients, 2 runs (40 atoms, spin-polarised): 3.7 min (60 k-points) and 8.6 min (120 k-points) on 16 vCPUs (AMD EPYC).", "r²SCAN single point (40 atoms, 120 k-points, spin-polarised): 13 min on 16 vCPUs (AMD EPYC).", "Together these used 6.7 vCPU-hours."]}}